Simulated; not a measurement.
{"formula": "Al2VF9", "space_group": "P-3m1", "property": "orbital make-up of the electronic states", "method": {"name": "r²SCAN+U (U = 1 eV on V), with Löwdin's projections of the states", "program": "our DFT code", "known_error": "In our tests on eleven compounds of Cr to Ni, VASP's U, which acts on other orbitals than our DFT code's, gave the d states 1 to 9 points more of the valence edge, in one made the lowest empty state another band's, and moved the d states' centre up by up to 0.4 eV and the anion's p down by up to 0.6 in the five where those were compared, while another choice of orbitals often changes a share by 10 to 60% of itself."}, "notes": ["Our DFT code projects the states on free atoms' orbitals, made orthogonal by Löwdin's method, and our own script averages over energy, so counts and shares are approximate.", "A shell's centre is the mean energy of the middle 80% of its filled states, over all its element's atoms, and its marks are the means around their 10% and 90% points. Its count includes its share of the bonds, so a formally empty shell has one too.", "What a shell has below the lowest energy that is counted, as in the 2s bands of N, O and F, is left out, so its count can be short.", "Energies are from the valence-band top, and states are counted down to −12 eV. A shell may have gaps between its marks, so its centre is a mean and needn't be a level. Weight in a distant band can pull a mark far out, and the centre too.", "The U lowers the filled states of the shell that it acts on and raises the empty ones, so these figures depend on its size.", "The shares of the highest filled and the lowest empty state are means over any states that are degenerate with them. Those within 0.3 eV can differ, since a flatter band nearby can outweigh that state.", "The rest of the states lies in shells that aren't named, such as most elements' outer s, or in no orbital, as between the atoms. Most metals' empty p shells aren't projected on, so their neighbours' counts and shares take in part of that weight.", "The remaining notes are on the crystal's structure and ground state.", "In our tests on five chlorides and bromides, the gap in r²SCAN with a U was up to 1.5 eV too narrow. We have tested no fluoride, whose gap may be several eV too narrow.", "r²SCAN+U can choose the wrong magnetic order, or give one to a crystal that really has none."], "caution": "The crystal's structure or ground state is in some doubt; see the notes after the results.", "values": {"filled_shells": {"Al 3p": {"electrons_per_atom": 0.5, "centre_eV": -6.49, "lower_mark_eV": -7.5, "upper_mark_eV": -4.4}, "V 3d": {"electrons_per_atom": 2.9, "centre_eV": -2.4, "lower_mark_eV": -6.7, "upper_mark_eV": 0.0}, "F 2p": {"electrons_per_atom": 5.7, "centre_eV": -4.95, "lower_mark_eV": -7.3, "upper_mark_eV": -3.4}}, "shares_within_0.3_eV_of_the_valence_band_top_percent": {"V 3d": 79, "F 2p": 19, "the rest": 1}, "shares_within_0.3_eV_of_the_conduction_band_bottom_percent": {"V 3d": 88, "F 2p": 10, "the rest": 1}, "shares_of_the_highest_filled_state_percent": {"V 3d": 77, "F 2p": 21, "the rest": 1}, "shares_of_the_lowest_empty_state_percent": {"V 3d": 89, "F 2p": 9, "the rest": 1}, "other_spins_edge_below_the_valence_band_top_eV": 2.97, "other_spins_edge_above_the_conduction_band_bottom_eV": 1.27, "top_and_bottom_have_opposite_spins": false}, "structure": {"cell": {"a": 5.207, "c": 6.418}, "sites": [["Al", "2d", "1/3", "2/3", 0.3427], ["V", "1a", 0, 0, 0], ["F", "3f", 0.5, 0, 0.5], ["F", "6i", 0.1723, 0.8277, 0.178]], "relaxed_in": "r²SCAN+U (U = 1 eV on V)", "starting_structure": "a calculated one, made by putting other elements into a structure from the Materials Project or the Crystallography Open Database and relaxing it with the learned potential PET-OMat"}, "ground_state": {"method": "r²SCAN+U", "program": "our DFT code", "energy_above_hull_meV_per_atom": 22, "magnetic_order": "ferromagnetic", "kind_of_order_is_decided_in_this_method": false}, "notes_on_the_results": {"notes": ["The remaining notes are on the crystal's structure and ground state.", "The magnetic order is undecided, since the lowest states are too close to rank with confidence.", "The gap depends on the order: in r²SCAN+U and on the same k-points, another state, with opposed spins and no net moment, has a gap that is 0.10 eV wider.", "The electrons with a U may settle in several states, and this is the lowest that a search found in this cell."]}, "run_times": {"this_property": ["Our DFT code, r²SCAN+U single point with density of states (12 atoms, 144 k-points, 1,296-point k-mesh for the density of states, spin-polarised): 30 s on 16 vCPUs (AMD EPYC)."]}}